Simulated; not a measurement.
{"series": "2 H at the O vacancy of amorphous SiO₂ in a stack of SiO₂ on Si(001) (model 2), by its depth at interface 1, Si(001) under SiO₂", "what_changes": "its depth, and with it the local bonds and strain, which differ from site to site", "about": "These values are gathered from the members' own records, and the series may have further members that aren't given here. A pair of members is compared in the methods that have both. The methods disagree on it if two put it in opposite orders, each by more than any stated margin, and it's otherwise too close to tell if one is within that margin. Signs are counted likewise. A percentage is null where the mean size is within the margin. Agreement between methods doesn't show that they're right.", "quantities": [{"quantity": "the binding energy against the free atoms or radicals, in eV, with the Fermi level at mid-gap in Si", "methods_and_checks": ["Plane-wave PAW DFT, with waves that fade out about a cutoff of 510 eV and end at 561, the one k-point (¼, ¼, ¼) and 0.01 eV of Gaussian smearing. The meta-GGA r²SCAN and the screened hybrid HSE06 each relaxed all the atoms, at a fixed lattice. The learned potential PET-MAD proposed the forms. Each defect is in its lowest held charge, and a group such as OH is whole unless a note says otherwise. A layer's band edges are calculated apart, in the same functional on a k-mesh, and lined up by the potential at its inner atoms. They are the bulk material's, and lack a thin layer's confinement, though a monolayer's are those of the lone sheet. A crystal's have r²SCAN's shift from spin–orbit coupling, which nothing else has, and a glass's lie in the tails of its bands. Against 10 measured activation energies of H₂'s reaction with dangling bonds and of the H's loss, with zero-point terms, HSE06 was 0.35 eV off on average (16% of their size). That missed our marks, but beat predicting no change between like cases. The others' mean misses were: HISS 0.36 eV (17%), r²SCAN 0.39 eV (18%). At the Si and Ge of a channel, its barriers counted from H₂ in the gas were on average 0.33 eV too low (21%), and its energies to free an H atom 0.48 eV too high (18%). Some of the measured barriers count from H₂ dissolved in the oxide, which could move that first error by 0.1 eV (6%) either way. Those are all in Si, SiGe, SiC or SiO₂, and no other material's, passivant's or step's energy was checked. r²SCAN's anharmonic X–H stretches were on average 2.6% from 12 measured ones, some of them on free surfaces. That failed our check, as it did no better between like cases than predicting no change. Against 10 measured levels of dangling bonds at Si and SiC under SiO₂, HSE06 was 0.58 eV off on average (28% of the gap). That failed our check, as it did no better between like cases than predicting no change. On Si its +1/0 levels were on average 0.31 eV too low (28%), and its 0/−1 levels 0.13 eV too high (12%). On SiC those of a C adatom over a second-layer C, which may not be the measured centre, were 2.01 eV too high (62%). Against 46 measured levels of main-group defects in bulk crystals, placed in the middle of such stacks' channels, HSE06 gave a value for 43, and was 0.13 eV off on average (7% of the gap). That missed our marks, but beat predicting no change between like cases. Against 24 measured levels of transition metals placed likewise, HSE06 was 0.18 eV off on average (13% of the gap). That passed our check. Against 9 measured levels in insulators, which are less surely assigned, HSE06 gave a value for 7, and was 0.54 eV off on average (8% of the insulator's calculated gap), mostly too low. That missed our marks, but beat predicting no change between like cases. Against 36 measured valence offsets at insulators, HSE06 was 0.73 eV off on average (36% of their size), mostly too low. That missed our marks, but beat predicting no change between like cases. HSE06's isotropic hyperfine couplings were a median of 22% from 9 measured ones. That missed our marks, but beat predicting no change between like cases. For SiO₂ on Si(001) (model 2), the HSE06 barrier for holes from Si into amorphous SiO₂, as a mean over its interfaces, is 0.73 eV (16%) under the median of 4 laboratories' measurements. For SiO₂ on Si(001) (model 2), the HSE06 barrier for electrons from the valence edge of Si into amorphous SiO₂, as a mean over its interfaces, is 0.51 eV (12%) under the median of 2 laboratories' measurements. "], "members": [{"member": "at a depth of -0.8 Å (O238, which was bonded to two Si)", "note": "With the passivant: In charge −1 the atoms ended in different forms in HSE06 and r²SCAN, so part of their difference is one of structure.", "HSE06": 4.52, "HISS": 4.68, "r²SCAN": 4.64}, {"member": "at a depth of 0.2 Å (O183, which was bonded to two Si)", "HSE06": 5.65, "HISS": 5.91, "r²SCAN": 5.71}, {"member": "at a depth of 1.4 Å (O191, which was bonded to two Si)", "note": "In HSE06's charge +2 the passivant has left the vacancy's neighbours, and bonds only to O221 and O190. That charge's energies and levels are those of the open vacancy with the passivant beside it. In HSE06's charge +1 the passivant has left the vacancy's neighbours, and bonds only to O221 and O190. That charge's energies and levels are those of the open vacancy with the passivant beside it.", "HSE06": 5.03, "HISS": 5.2, "r²SCAN": 5.2}, {"member": "at a depth of 5.2 Å (O216, which was bonded to two Si)", "HSE06": 5.93, "HISS": 6.16, "r²SCAN": 6.05}], "agreement": {"margin": 0.05, "all methods": {"on_each_member's_sign": {"agree": 4, "disagree": 0}, "on_each_pair's_order": {"agree": 6, "disagree": 0}}, "HISS against HSE06": {"on_each_member's_sign": {"agree": 4, "disagree": 0}, "on_each_pair's_order": {"agree": 6, "disagree": 0}, "mean_difference": 0.205, "mean_absolute_difference_as_percent_of_the_mean_size": 3.9, "mean_absolute_difference_in_changes_between_members_as_percent_of_their_mean_size": 7.4}, "r²SCAN against HSE06": {"on_each_member's_sign": {"agree": 4, "disagree": 0}, "on_each_pair's_order": {"agree": 6, "disagree": 0}, "mean_difference": 0.117, "mean_absolute_difference_as_percent_of_the_mean_size": 2.2, "mean_absolute_difference_in_changes_between_members_as_percent_of_their_mean_size": 6.8}}}, {"quantity": "the energy that passivation takes up, in eV, with atoms exchanged with their elements and the Fermi level at mid-gap in Si", "methods_and_checks": ["Plane-wave PAW DFT, with waves that fade out about a cutoff of 510 eV and end at 561, the one k-point (¼, ¼, ¼) and 0.01 eV of Gaussian smearing. The meta-GGA r²SCAN and the screened hybrid HSE06 each relaxed all the atoms, at a fixed lattice. The learned potential PET-MAD proposed the forms. Each defect is in its lowest held charge, and a group such as OH is whole unless a note says otherwise. A layer's band edges are calculated apart, in the same functional on a k-mesh, and lined up by the potential at its inner atoms. They are the bulk material's, and lack a thin layer's confinement, though a monolayer's are those of the lone sheet. A crystal's have r²SCAN's shift from spin–orbit coupling, which nothing else has, and a glass's lie in the tails of its bands. Against 10 measured activation energies of H₂'s reaction with dangling bonds and of the H's loss, with zero-point terms, HSE06 was 0.35 eV off on average (16% of their size). That missed our marks, but beat predicting no change between like cases. The others' mean misses were: HISS 0.36 eV (17%), r²SCAN 0.39 eV (18%). At the Si and Ge of a channel, its barriers counted from H₂ in the gas were on average 0.33 eV too low (21%), and its energies to free an H atom 0.48 eV too high (18%). Some of the measured barriers count from H₂ dissolved in the oxide, which could move that first error by 0.1 eV (6%) either way. Those are all in Si, SiGe, SiC or SiO₂, and no other material's, passivant's or step's energy was checked. r²SCAN's anharmonic X–H stretches were on average 2.6% from 12 measured ones, some of them on free surfaces. That failed our check, as it did no better between like cases than predicting no change. Against 10 measured levels of dangling bonds at Si and SiC under SiO₂, HSE06 was 0.58 eV off on average (28% of the gap). That failed our check, as it did no better between like cases than predicting no change. On Si its +1/0 levels were on average 0.31 eV too low (28%), and its 0/−1 levels 0.13 eV too high (12%). On SiC those of a C adatom over a second-layer C, which may not be the measured centre, were 2.01 eV too high (62%). Against 46 measured levels of main-group defects in bulk crystals, placed in the middle of such stacks' channels, HSE06 gave a value for 43, and was 0.13 eV off on average (7% of the gap). That missed our marks, but beat predicting no change between like cases. Against 24 measured levels of transition metals placed likewise, HSE06 was 0.18 eV off on average (13% of the gap). That passed our check. Against 9 measured levels in insulators, which are less surely assigned, HSE06 gave a value for 7, and was 0.54 eV off on average (8% of the insulator's calculated gap), mostly too low. That missed our marks, but beat predicting no change between like cases. Against 36 measured valence offsets at insulators, HSE06 was 0.73 eV off on average (36% of their size), mostly too low. That missed our marks, but beat predicting no change between like cases. HSE06's isotropic hyperfine couplings were a median of 22% from 9 measured ones. That missed our marks, but beat predicting no change between like cases. For SiO₂ on Si(001) (model 2), the HSE06 barrier for holes from Si into amorphous SiO₂, as a mean over its interfaces, is 0.73 eV (16%) under the median of 4 laboratories' measurements. For SiO₂ on Si(001) (model 2), the HSE06 barrier for electrons from the valence edge of Si into amorphous SiO₂, as a mean over its interfaces, is 0.51 eV (12%) under the median of 2 laboratories' measurements. "], "members": [{"member": "at a depth of -0.8 Å (O238, which was bonded to two Si)", "note": "With the passivant: In charge −1 the atoms ended in different forms in HSE06 and r²SCAN, so part of their difference is one of structure.", "HSE06": 0.01, "HISS": -0.16, "r²SCAN": 0.03}, {"member": "at a depth of 0.2 Å (O183, which was bonded to two Si)", "HSE06": -1.12, "HISS": -1.39, "r²SCAN": -1.04}, {"member": "at a depth of 1.4 Å (O191, which was bonded to two Si)", "note": "In HSE06's charge +2 the passivant has left the vacancy's neighbours, and bonds only to O221 and O190. That charge's energies and levels are those of the open vacancy with the passivant beside it. In HSE06's charge +1 the passivant has left the vacancy's neighbours, and bonds only to O221 and O190. That charge's energies and levels are those of the open vacancy with the passivant beside it.", "HSE06": -0.5, "HISS": -0.68, "r²SCAN": -0.53}, {"member": "at a depth of 5.2 Å (O216, which was bonded to two Si)", "HSE06": -1.4, "HISS": -1.64, "r²SCAN": -1.38}], "agreement": {"margin": 0.05, "all methods": {"on_each_member's_sign": {"agree": 3, "disagree": 0, "too_close_to_tell": 1}, "on_each_pair's_order": {"agree": 6, "disagree": 0}}, "HISS against HSE06": {"on_each_member's_sign": {"agree": 3, "disagree": 0, "too_close_to_tell": 1}, "on_each_pair's_order": {"agree": 6, "disagree": 0}, "mean_difference": -0.215, "mean_absolute_difference_as_percent_of_the_mean_size": 28.4, "mean_absolute_difference_in_changes_between_members_as_percent_of_their_mean_size": 7.4}, "r²SCAN against HSE06": {"on_each_member's_sign": {"agree": 3, "disagree": 0, "too_close_to_tell": 1}, "on_each_pair's_order": {"agree": 6, "disagree": 0}, "mean_difference": 0.0225, "mean_absolute_difference_as_percent_of_the_mean_size": 5.0, "mean_absolute_difference_in_changes_between_members_as_percent_of_their_mean_size": 6.8}}}, {"quantity": "the level +2/+1 with the passivant, in eV over the valence edge of Si", "methods_and_checks": ["Plane-wave PAW DFT, with waves that fade out about a cutoff of 510 eV and end at 561, the one k-point (¼, ¼, ¼) and 0.01 eV of Gaussian smearing. The meta-GGA r²SCAN and the screened hybrid HSE06 each relaxed all the atoms, at a fixed lattice. The learned potential PET-MAD proposed the forms. Each defect is in its lowest held charge, and a group such as OH is whole unless a note says otherwise. A layer's band edges are calculated apart, in the same functional on a k-mesh, and lined up by the potential at its inner atoms. They are the bulk material's, and lack a thin layer's confinement, though a monolayer's are those of the lone sheet. A crystal's have r²SCAN's shift from spin–orbit coupling, which nothing else has, and a glass's lie in the tails of its bands. Against 10 measured activation energies of H₂'s reaction with dangling bonds and of the H's loss, with zero-point terms, HSE06 was 0.35 eV off on average (16% of their size). That missed our marks, but beat predicting no change between like cases. The others' mean misses were: HISS 0.36 eV (17%), r²SCAN 0.39 eV (18%). At the Si and Ge of a channel, its barriers counted from H₂ in the gas were on average 0.33 eV too low (21%), and its energies to free an H atom 0.48 eV too high (18%). Some of the measured barriers count from H₂ dissolved in the oxide, which could move that first error by 0.1 eV (6%) either way. Those are all in Si, SiGe, SiC or SiO₂, and no other material's, passivant's or step's energy was checked. r²SCAN's anharmonic X–H stretches were on average 2.6% from 12 measured ones, some of them on free surfaces. That failed our check, as it did no better between like cases than predicting no change. Against 10 measured levels of dangling bonds at Si and SiC under SiO₂, HSE06 was 0.58 eV off on average (28% of the gap). That failed our check, as it did no better between like cases than predicting no change. On Si its +1/0 levels were on average 0.31 eV too low (28%), and its 0/−1 levels 0.13 eV too high (12%). On SiC those of a C adatom over a second-layer C, which may not be the measured centre, were 2.01 eV too high (62%). Against 46 measured levels of main-group defects in bulk crystals, placed in the middle of such stacks' channels, HSE06 gave a value for 43, and was 0.13 eV off on average (7% of the gap). That missed our marks, but beat predicting no change between like cases. Against 24 measured levels of transition metals placed likewise, HSE06 was 0.18 eV off on average (13% of the gap). That passed our check. Against 9 measured levels in insulators, which are less surely assigned, HSE06 gave a value for 7, and was 0.54 eV off on average (8% of the insulator's calculated gap), mostly too low. That missed our marks, but beat predicting no change between like cases. Against 36 measured valence offsets at insulators, HSE06 was 0.73 eV off on average (36% of their size), mostly too low. That missed our marks, but beat predicting no change between like cases. HSE06's isotropic hyperfine couplings were a median of 22% from 9 measured ones. That missed our marks, but beat predicting no change between like cases. For SiO₂ on Si(001) (model 2), the HSE06 barrier for holes from Si into amorphous SiO₂, as a mean over its interfaces, is 0.73 eV (16%) under the median of 4 laboratories' measurements. For SiO₂ on Si(001) (model 2), the HSE06 barrier for electrons from the valence edge of Si into amorphous SiO₂, as a mean over its interfaces, is 0.51 eV (12%) under the median of 2 laboratories' measurements. "], "members": [{"member": "at a depth of -0.8 Å (O238, which was bonded to two Si)", "note": "In HSE06 these two charges are never the lowest together. With the passivant: In charge −1 the atoms ended in different forms in HSE06 and r²SCAN, so part of their difference is one of structure.", "TASK": 0.03, "r²SCAN": 0.03}, {"member": "at a depth of 0.2 Å (O183, which was bonded to two Si)", "note": "In HSE06 these two charges are never the lowest together.", "HSE06": -0.35, "HISS": -0.3, "TASK": -0.63, "r²SCAN": -0.49}, {"member": "at a depth of 1.4 Å (O191, which was bonded to two Si)", "note": "In HSE06 these two charges are never the lowest together. In HSE06's charge +2 the passivant has left the vacancy's neighbours, and bonds only to O221 and O190. That charge's energies and levels are those of the open vacancy with the passivant beside it. In HSE06's charge +1 the passivant has left the vacancy's neighbours, and bonds only to O221 and O190. That charge's energies and levels are those of the open vacancy with the passivant beside it.", "HSE06": 0.61, "HISS": 0.81, "TASK": 0.14, "r²SCAN": 0.27}]}, {"quantity": "the level +2/0 with the passivant, in eV over the valence edge of Si", "methods_and_checks": ["Plane-wave PAW DFT, with waves that fade out about a cutoff of 510 eV and end at 561, the one k-point (¼, ¼, ¼) and 0.01 eV of Gaussian smearing. The meta-GGA r²SCAN and the screened hybrid HSE06 each relaxed all the atoms, at a fixed lattice. The learned potential PET-MAD proposed the forms. Each defect is in its lowest held charge, and a group such as OH is whole unless a note says otherwise. A layer's band edges are calculated apart, in the same functional on a k-mesh, and lined up by the potential at its inner atoms. They are the bulk material's, and lack a thin layer's confinement, though a monolayer's are those of the lone sheet. A crystal's have r²SCAN's shift from spin–orbit coupling, which nothing else has, and a glass's lie in the tails of its bands. Against 10 measured activation energies of H₂'s reaction with dangling bonds and of the H's loss, with zero-point terms, HSE06 was 0.35 eV off on average (16% of their size). That missed our marks, but beat predicting no change between like cases. The others' mean misses were: HISS 0.36 eV (17%), r²SCAN 0.39 eV (18%). At the Si and Ge of a channel, its barriers counted from H₂ in the gas were on average 0.33 eV too low (21%), and its energies to free an H atom 0.48 eV too high (18%). Some of the measured barriers count from H₂ dissolved in the oxide, which could move that first error by 0.1 eV (6%) either way. Those are all in Si, SiGe, SiC or SiO₂, and no other material's, passivant's or step's energy was checked. r²SCAN's anharmonic X–H stretches were on average 2.6% from 12 measured ones, some of them on free surfaces. That failed our check, as it did no better between like cases than predicting no change. Against 10 measured levels of dangling bonds at Si and SiC under SiO₂, HSE06 was 0.58 eV off on average (28% of the gap). That failed our check, as it did no better between like cases than predicting no change. On Si its +1/0 levels were on average 0.31 eV too low (28%), and its 0/−1 levels 0.13 eV too high (12%). On SiC those of a C adatom over a second-layer C, which may not be the measured centre, were 2.01 eV too high (62%). Against 46 measured levels of main-group defects in bulk crystals, placed in the middle of such stacks' channels, HSE06 gave a value for 43, and was 0.13 eV off on average (7% of the gap). That missed our marks, but beat predicting no change between like cases. Against 24 measured levels of transition metals placed likewise, HSE06 was 0.18 eV off on average (13% of the gap). That passed our check. Against 9 measured levels in insulators, which are less surely assigned, HSE06 gave a value for 7, and was 0.54 eV off on average (8% of the insulator's calculated gap), mostly too low. That missed our marks, but beat predicting no change between like cases. Against 36 measured valence offsets at insulators, HSE06 was 0.73 eV off on average (36% of their size), mostly too low. That missed our marks, but beat predicting no change between like cases. HSE06's isotropic hyperfine couplings were a median of 22% from 9 measured ones. That missed our marks, but beat predicting no change between like cases. For SiO₂ on Si(001) (model 2), the HSE06 barrier for holes from Si into amorphous SiO₂, as a mean over its interfaces, is 0.73 eV (16%) under the median of 4 laboratories' measurements. For SiO₂ on Si(001) (model 2), the HSE06 barrier for electrons from the valence edge of Si into amorphous SiO₂, as a mean over its interfaces, is 0.51 eV (12%) under the median of 2 laboratories' measurements. "], "members": [{"member": "at a depth of -0.8 Å (O238, which was bonded to two Si)", "note": "With the passivant: In charge −1 the atoms ended in different forms in HSE06 and r²SCAN, so part of their difference is one of structure.", "HSE06": -0.55, "HISS": -0.45, "TASK": -0.79, "r²SCAN": -0.72}, {"member": "at a depth of 0.2 Å (O183, which was bonded to two Si)", "HSE06": -1.01, "HISS": -0.96, "TASK": -1.5, "r²SCAN": -1.21}, {"member": "at a depth of 1.4 Å (O191, which was bonded to two Si)", "note": "In HSE06's charge +2 the passivant has left the vacancy's neighbours, and bonds only to O221 and O190. That charge's energies and levels are those of the open vacancy with the passivant beside it. In HSE06's charge +1 the passivant has left the vacancy's neighbours, and bonds only to O221 and O190. That charge's energies and levels are those of the open vacancy with the passivant beside it.", "HSE06": -1.3, "HISS": -1.27, "TASK": -1.94, "r²SCAN": -1.64}], "agreement": {"margin": 0.05, "HISS against HSE06": {"on_each_member's_sign": {"agree": 3, "disagree": 0}, "on_each_pair's_order": {"agree": 3, "disagree": 0}, "mean_difference": 0.06, "mean_absolute_difference_as_percent_of_the_mean_size": 6.3, "mean_absolute_difference_in_changes_between_members_as_percent_of_their_mean_size": 9.3}, "TASK against HSE06": {"on_each_member's_sign": {"agree": 3, "disagree": 0}, "on_each_pair's_order": {"agree": 3, "disagree": 0}, "mean_difference": -0.457, "mean_absolute_difference_as_percent_of_the_mean_size": 47.9, "mean_absolute_difference_in_changes_between_members_as_percent_of_their_mean_size": 53.3}, "r²SCAN against HSE06": {"on_each_member's_sign": {"agree": 3, "disagree": 0}, "on_each_pair's_order": {"agree": 3, "disagree": 0}, "mean_difference": -0.237, "mean_absolute_difference_as_percent_of_the_mean_size": 24.8, "mean_absolute_difference_in_changes_between_members_as_percent_of_their_mean_size": 22.7}}}, {"quantity": "the level +1/0 with the passivant, in eV over the valence edge of Si", "methods_and_checks": ["Plane-wave PAW DFT, with waves that fade out about a cutoff of 510 eV and end at 561, the one k-point (¼, ¼, ¼) and 0.01 eV of Gaussian smearing. The meta-GGA r²SCAN and the screened hybrid HSE06 each relaxed all the atoms, at a fixed lattice. The learned potential PET-MAD proposed the forms. Each defect is in its lowest held charge, and a group such as OH is whole unless a note says otherwise. A layer's band edges are calculated apart, in the same functional on a k-mesh, and lined up by the potential at its inner atoms. They are the bulk material's, and lack a thin layer's confinement, though a monolayer's are those of the lone sheet. A crystal's have r²SCAN's shift from spin–orbit coupling, which nothing else has, and a glass's lie in the tails of its bands. Against 10 measured activation energies of H₂'s reaction with dangling bonds and of the H's loss, with zero-point terms, HSE06 was 0.35 eV off on average (16% of their size). That missed our marks, but beat predicting no change between like cases. The others' mean misses were: HISS 0.36 eV (17%), r²SCAN 0.39 eV (18%). At the Si and Ge of a channel, its barriers counted from H₂ in the gas were on average 0.33 eV too low (21%), and its energies to free an H atom 0.48 eV too high (18%). Some of the measured barriers count from H₂ dissolved in the oxide, which could move that first error by 0.1 eV (6%) either way. Those are all in Si, SiGe, SiC or SiO₂, and no other material's, passivant's or step's energy was checked. r²SCAN's anharmonic X–H stretches were on average 2.6% from 12 measured ones, some of them on free surfaces. That failed our check, as it did no better between like cases than predicting no change. Against 10 measured levels of dangling bonds at Si and SiC under SiO₂, HSE06 was 0.58 eV off on average (28% of the gap). That failed our check, as it did no better between like cases than predicting no change. On Si its +1/0 levels were on average 0.31 eV too low (28%), and its 0/−1 levels 0.13 eV too high (12%). On SiC those of a C adatom over a second-layer C, which may not be the measured centre, were 2.01 eV too high (62%). Against 46 measured levels of main-group defects in bulk crystals, placed in the middle of such stacks' channels, HSE06 gave a value for 43, and was 0.13 eV off on average (7% of the gap). That missed our marks, but beat predicting no change between like cases. Against 24 measured levels of transition metals placed likewise, HSE06 was 0.18 eV off on average (13% of the gap). That passed our check. Against 9 measured levels in insulators, which are less surely assigned, HSE06 gave a value for 7, and was 0.54 eV off on average (8% of the insulator's calculated gap), mostly too low. That missed our marks, but beat predicting no change between like cases. Against 36 measured valence offsets at insulators, HSE06 was 0.73 eV off on average (36% of their size), mostly too low. That missed our marks, but beat predicting no change between like cases. HSE06's isotropic hyperfine couplings were a median of 22% from 9 measured ones. That missed our marks, but beat predicting no change between like cases. For SiO₂ on Si(001) (model 2), the HSE06 barrier for holes from Si into amorphous SiO₂, as a mean over its interfaces, is 0.73 eV (16%) under the median of 4 laboratories' measurements. For SiO₂ on Si(001) (model 2), the HSE06 barrier for electrons from the valence edge of Si into amorphous SiO₂, as a mean over its interfaces, is 0.51 eV (12%) under the median of 2 laboratories' measurements. "], "members": [{"member": "at a depth of -0.8 Å (O238, which was bonded to two Si)", "note": "In HSE06 these two charges are never the lowest together. With the passivant: In charge −1 the atoms ended in different forms in HSE06 and r²SCAN, so part of their difference is one of structure.", "HSE06": -1.38, "HISS": -1.31, "TASK": -1.6, "r²SCAN": -1.47}, {"member": "at a depth of 0.2 Å (O183, which was bonded to two Si)", "note": "In HSE06 these two charges are never the lowest together.", "HSE06": -1.67, "HISS": -1.62, "TASK": -2.36, "r²SCAN": -1.92}, {"member": "at a depth of 1.4 Å (O191, which was bonded to two Si)", "note": "In HSE06 these two charges are never the lowest together. In HSE06's charge +2 the passivant has left the vacancy's neighbours, and bonds only to O221 and O190. That charge's energies and levels are those of the open vacancy with the passivant beside it. In HSE06's charge +1 the passivant has left the vacancy's neighbours, and bonds only to O221 and O190. That charge's energies and levels are those of the open vacancy with the passivant beside it.", "HSE06": -3.22, "HISS": -3.35, "TASK": -4.03, "r²SCAN": -3.55}], "agreement": {"margin": 0.05, "HISS against HSE06": {"on_each_member's_sign": {"agree": 3, "disagree": 0}, "on_each_pair's_order": {"agree": 3, "disagree": 0}, "mean_difference": -0.00333, "mean_absolute_difference_as_percent_of_the_mean_size": 4.0, "mean_absolute_difference_in_changes_between_members_as_percent_of_their_mean_size": 10.9}, "TASK against HSE06": {"on_each_member's_sign": {"agree": 3, "disagree": 0}, "on_each_pair's_order": {"agree": 3, "disagree": 0}, "mean_difference": -0.573, "mean_absolute_difference_as_percent_of_the_mean_size": 27.4, "mean_absolute_difference_in_changes_between_members_as_percent_of_their_mean_size": 32.1}, "r²SCAN against HSE06": {"on_each_member's_sign": {"agree": 3, "disagree": 0}, "on_each_pair's_order": {"agree": 3, "disagree": 0}, "mean_difference": -0.223, "mean_absolute_difference_as_percent_of_the_mean_size": 10.7, "mean_absolute_difference_in_changes_between_members_as_percent_of_their_mean_size": 13.0}}}]}